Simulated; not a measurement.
{"formula": "ThBi2", "space_group": "P4/nmm", "property": "surface energy and work function", "of": {"face": "(1 0 1)", "termination": "Bi, with Bi at 0.56 Å and Th at 1.45 Å beneath it as cut"}, "method": {"name": "r²SCAN+rVV10 on a slab", "program": "dft", "known_error": "In our r²SCAN tests, work functions were 0.2 eV too low on average and up to 0.7 (37 faces of 16 crystals), and five elements' mean surface energies within 21% of measurement; compounds' are untested."}, "notes": ["The surface stress is rough: in our test on one face of a metal, it went from 0.8 to 1.9 N/m with the mesh and the thickness.", "The cut breaks 12.8 Th–Bi (3.29 to 3.45 Å) and 4.3 Bi–Bi (3.20 Å) bonds per nm², for the two new faces together.", "The slab is bare and stoichiometric. A learned potential (PET-OMat) chose its cut and starting positions, from which r²SCAN+rVV10 relaxed it. A reconstruction may have been missed, and no other thickness was tried.", "The values leave out spin–orbit coupling."], "caution": "The crystal's structure or ground state is in some doubt; see the notes after the results.", "values": {"surface_energy_J_per_m2": 1.05, "work_function_eV": 4.65, "tensile_surface_stress_averaged_over_directions_N_per_m": 1.4, "outer_atoms_move_out_from_slab_middle_A": {"Bi": -0.11}}, "structure": {"origin_choice": 2, "cell": {"a": 4.519, "c": 9.321}, "sites": [["Th", "2c", 0.25, 0.25, 0.2797], ["Bi", "2a", 0.75, 0.25, 0], ["Bi", "2c", 0.25, 0.25, 0.637]], "relaxed_in": "r²SCAN+rVV10", "starting_structure": "a measured one from the Crystallography Open Database", "slab": {"atoms": 24, "thickness_A": 16.3, "surface_cell": {"a": 4.52, "b": 10.36, "gamma": 90.0}}}, "ground_state": {"method": "r²SCAN+rVV10", "program": "dft", "energy_above_hull_meV_per_atom": 0, "magnetic_order": "none"}, "notes_on_the_results": {"notes": ["The remaining notes are on the crystal's structure and ground state.", "Learned potentials relaxed some other structures of this formula and put them higher, and DFT didn't calculate them, so one may still be lower."]}, "run_times": {"this_property": ["The learned potential PET-OMat, first guess at the structure, which DFT may not use (6 atoms): 9 s on 4 vCPUs (Intel Xeon).", "The learned potential PET-OMat, screening and relaxations of candidate slabs, 3 runs (at most 112 atoms): from 31 s (1 face) to 3.6 min (12 faces) on 16 vCPUs (AMD EPYC), summing to 4.9 min.", "r²SCAN+rVV10 relaxation in a fixed cell (12 atoms, 64 k-points, cell with vacuum, 5 steps): 41 s on 4 vCPUs (Intel Xeon 6975P-C).", "r²SCAN+rVV10 relaxation in a fixed cell, 3 runs (cell with vacuum): from 27 s (24 atoms, 32 k-points, 5 steps) to 3.1 min (48 atoms, 16 k-points, 6 steps) on 16 vCPUs, summing to 4.3 min.", "r²SCAN+rVV10 single point, 3 runs: from 24 s (6 atoms, 1,008 k-points) to 53 s (6 atoms, 1,080 k-points) on 4 vCPUs (Intel Xeon), summing to 1.9 min.", "r²SCAN+rVV10 single point, 5 runs: from 26 s (12 atoms, 540 k-points) to 4.4 min (48 atoms, 36 k-points, cell with vacuum) on 16 vCPUs, summing to 6.8 min.", "Together these used 4.4 vCPU-hours.", "These runs were for 4 cuts of its faces together."]}}